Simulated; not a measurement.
{"material": "amorphous SiO₂/largely crystalline HfO₂ with an oxide layer of 75% Po and 25% La", "family": "dipole layers between amorphous silica and largely crystalline hafnia", "design": {"dopant": "La", "codopant": "Po", "share": 75}, "added_cations_1e14_per_cm2": {"La": 1.81, "Po": 5.44}, "method": "Learned potentials made this structure. NEP89 quenched the two films, and PET-MAD relaxed them, and then, with every mass set to 25 u, melted the middle of the stack at 5000 K, held it at 3200 K for 4.5 ps, cooled it to 1400 K in 9 ps and then to 100 K, and relaxed it. r²SCAN at 500 eV (PAW, Γ point, dipole correction) then relaxed it for up to 12 steps, towards 0.12 eV/Å. Atoms tagged 0 stayed where the potentials put them, and those tagged 2 moved as one body. The undoped stacks' and crystalline oxides' values were calculated beforehand in the DFT code, with the same PAW files. A threshold shift is the vacuum step of a blank, which is the same stack with a layer of HfO₂, less this stack's.", "check_against_measurements": "This method missed its check: for six elements, differences between mean shifts were 0.32 V off, where 0.25 was allowed and predicting no change gives 0.44. That supports a large change's direction, and not its size. The other quantities are unchecked. No measured shift was compared for Po.", "limits": "There is no silicon channel, gate metal or fixed charge, and the layer was put at the interface by hand. The potentials have no explicit long-range electrostatics. PET-MAD's energies favour large dipoles more than r²SCAN's do, so it probably exaggerates differences between layers. The slab's free faces can set its gap. The melt's height is fixed by an assumed volume for each oxide, which the added thickness mostly repeats.", "note": "This is one small glass. Its step scatters from glass to glass by 0.6 to 1.2 V, depending on the layer, so only the mean of many is a prediction. A state's shares are as the DFT code divides it among the atoms, and another division would give other shares.", "zero_of_the_shifts": "The blank only adds HfO₂ to HfO₂, which should shift nothing, yet its vacuum step lies 0.26 ± 0.05 V from that of the stack with no layer, for an unknown cause. So the zero of these shifts is unsure by about that much, and those from the blank were mostly more negative than the measured ones.", "threshold_shift_of_all_cells_V": {"mean": -0.697, "standard_error": 0.066, "cells": 127, "mean_from_the_stack_with_no_layer": -0.438}, "r2SCAN": {"vacuum_step_hafnia_less_silica_eV": -0.795, "slab_gap_eV": 3.436, "highest_filled_state_shares": {"O": 0.95, "Si": 0.0, "Hf": 0.05, "Po": 0.0, "La": 0.0}, "lowest_empty_state_shares": {"O": 0.46, "Si": 0.01, "Hf": 0.01, "Po": 0.51, "La": 0.0}, "threshold_shift_V": -0.823, "largest_force_left_eV_per_angstrom": 0.307, "dopants": {"La": {"effective_coordination_number": 5.69, "oxygen_bond_angstrom": 2.433, "share_of_its_oxygens_on_Si": 0.3, "share_of_its_oxygens_on_Hf": 0.4}, "Po": {"effective_coordination_number": 3.95, "oxygen_bond_angstrom": 2.115, "share_of_its_oxygens_on_Si": 0.36, "share_of_its_oxygens_on_Hf": 0.5}}, "Si_O_Si_bridges": 41, "oxygens_on_one_Si": 14, "O_O_bonds": 0}, "structure_from_the_learned_potentials": {"cell_angstrom": [10.5, 10.5, 30.0], "elements": "O O O O O O Si Si O Si Si O Si Si O O O Si O O O O O Si O Si O O O O O O Si O O Si Si Si O Si O O O O Si O O O Si O O Si Si Si O Si O O O Si O Si O O O Si O O O Si O O O Hf O Hf O O Hf O O O O O Hf Hf O O O O O O Hf O Hf O O O O Hf O O O O O O Hf Hf Hf Hf O O Hf O O O Hf Hf O O O Hf O O O Hf Hf Hf O Hf O O O Hf Hf O O Hf O O O O O Hf O Po O O O Po La O O Po O Po O O O Po O O O O La Po O", "tags": "01001011010111000000111110000110010111011001010100001110001000111111111121122112221212221211211211112221111212112222212221212222212112111211211111111111111111111111111", "positions_angstrom": [[6.141, 8.973, 7.543], [0.058, 3.508, 12.426], [9.391, 1.949, 9.303], [10.166, 5.298, 6.497], [0.914, 7.787, 10.144], [6.963, 2.756, 8.656], [8.334, 3.187, 9.42], [0.613, 10.143, 13.11], [1.742, 6.793, 5.725], [4.855, 8.603, 10.481], [8.683, 5.002, 7.103], [8.77, 0.625, 11.364], [10.467, 4.955, 13.151], [2.942, 7.153, 17.004], [5.403, 3.307, 6.698], [3.148, 7.397, 7.902], [1.824, 9.548, 8.226], [3.17, 6.574, 6.497], [3.683, 3.306, 8.676], [4.172, 9.455, 9.292], [4.458, 9.558, 11.73], [7.892, 3.155, 10.998], [8.878, 7.421, 10.674], [3.558, 3.108, 10.308], [4.33, 7.051, 10.48], [0.199, 6.823, 6.247], [8.494, 9.266, 6.819], [4.538, 7.1, 5.769], [6.724, 8.22, 5.248], [4.023, 1.683, 10.962], [2.348, 2.582, 13.456], [7.877, 6.436, 6.882], [0.592, 8.653, 8.813], [2.018, 3.121, 10.828], [10.077, 9.801, 9.297], [9.037, 0.422, 9.766], [10.352, 7.586, 11.359], [0.104, 6.913, 17.561], [7.638, 0.006, 9.057], [7.385, 7.426, 11.315], [10.49, 2.046, 19.503], [3.407, 5.007, 6.749], [8.854, 4.558, 8.677], [10.378, 8.87, 12.353], [5.357, 8.448, 6.186], [9.022, 5.125, 13.865], [4.016, 9.436, 6.528], [8.733, 10.298, 18.592], [8.147, 7.855, 6.037], [7.968, 3.675, 6.418], [6.979, 1.038, 6.71], [7.304, 10.127, 7.531], [4.782, 0.646, 11.945], [5.196, 5.683, 10.203], [4.412, 4.564, 13.859], [4.506, 4.257, 7.664], [0.11, 7.644, 7.649], [5.345, 5.358, 8.578], [7.498, 7.786, 12.865], [3.329, 9.028, 7.977], [9.567, 7.525, 5.269], [6.842, 2.643, 7.046], [0.18, 6.225, 12.153], [7.618, 2.194, 13.423], [2.684, 7.851, 15.586], [7.702, 1.76, 11.868], [6.628, 5.954, 10.971], [4.662, 0.711, 13.584], [6.585, 6.023, 14.782], [1.319, 2.509, 12.189], [8.839, 1.855, 16.64], [10.233, 10.42, 14.442], [10.352, 3.6, 24.75], [3.427, 9.539, 14.803], [6.874, 5.362, 21.144], [10.351, 10.29, 23.225], [5.101, 9.172, 22.938], [7.21, 7.103, 17.035], [5.178, 0.973, 20.465], [5.1, 6.45, 22.738], [5.102, 3.92, 22.928], [6.849, 3.601, 24.748], [8.303, 2.984, 20.544], [8.601, 9.175, 22.932], [3.31, 9.098, 19.333], [6.851, 5.039, 23.218], [10.353, 6.406, 24.69], [10.349, 1.157, 24.702], [5.388, 8.933, 14.945], [1.6, 9.17, 22.933], [10.29, 5.268, 21.151], [3.326, 0.03, 21.058], [1.6, 7.698, 24.322], [3.211, 7.502, 20.519], [3.023, 1.464, 17.7], [8.602, 3.925, 22.936], [5.199, 5.52, 19.17], [1.647, 7.389, 18.087], [0.22, 5.554, 16.675], [5.375, 6.925, 20.652], [5.108, 1.199, 22.741], [8.601, 6.452, 22.736], [3.348, 8.846, 24.752], [9.672, 6.446, 18.794], [3.259, 5.06, 21.086], [0.201, 7.843, 20.777], [6.974, 2.257, 17.029], [1.601, 2.451, 24.327], [9.025, 6.866, 20.679], [5.1, 7.699, 24.325], [4.469, 0.301, 18.64], [6.92, 0.175, 21.063], [10.353, 5.037, 23.219], [3.351, 6.404, 24.694], [1.605, 6.447, 22.736], [10.349, 8.847, 24.749], [3.351, 10.284, 23.224], [1.518, 6.317, 20.638], [6.85, 6.407, 24.693], [6.851, 8.848, 24.751], [8.602, 1.205, 22.741], [1.432, 1.037, 20.517], [1.603, 3.918, 22.932], [10.265, 0.076, 21.134], [3.352, 3.598, 24.749], [3.352, 5.036, 23.219], [8.6, 7.702, 24.32], [5.102, 2.453, 24.323], [3.353, 1.156, 24.693], [6.761, 3.855, 19.831], [1.597, 1.198, 22.744], [5.204, 8.887, 20.038], [1.837, 10.466, 18.823], [6.851, 10.29, 23.226], [8.673, 1.06, 20.303], [7.253, 4.213, 17.874], [5.047, 2.992, 20.377], [8.601, 2.452, 24.327], [4.097, 8.049, 17.748], [7.258, 7.618, 20.047], [6.855, 1.158, 24.701], [3.317, 5.582, 16.955], [1.586, 4.799, 19.112], [3.566, 4.152, 19.246], [4.318, 3.024, 17.621], [9.833, 10.449, 16.652], [6.42, 3.583, 15.525], [2.889, 0.374, 16.077], [6.025, 0.779, 16.122], [0.048, 3.802, 18.103], [6.72, 9.117, 18.185], [8.085, 9.608, 15.928], [0.806, 0.971, 12.126], [6.638, 10.41, 14.412], [2.118, 9.656, 13.389], [5.954, 5.557, 16.782], [1.286, 5.13, 14.139], [4.473, 4.368, 10.863], [1.416, 2.744, 17.066], [6.562, 4.3, 13.635], [10.041, 8.132, 16.673], [6.758, 1.682, 18.944], [6.323, 0.956, 11.574], [2.688, 2.36, 19.634], [8.588, 7.293, 14.852], [2.776, 3.978, 14.914], [6.467, 8.481, 10.476]]}, "structure_after_r2SCAN": {"cell_angstrom": [10.5, 10.5, 30.0], "elements": "O O O O O O Si Si O Si Si O Si Si O O O Si O O O O O Si O Si O O O O O O Si O O Si Si Si O Si O O O O Si O O O Si O O Si Si Si O Si O O O Si O Si O O O Si O O O Si O O O Hf O Hf O O Hf O O O O O Hf Hf O O O O O O Hf O Hf O O O O Hf O O O O O O Hf Hf Hf Hf O O Hf O O O Hf Hf O O O Hf O O O Hf Hf Hf O Hf O O O Hf Hf O O Hf O O O O O Hf O Po O O O Po La O O Po O Po O O O Po O O O O La Po O", "tags": "01001011010111000000111110000110010111011001010100001110001000111111111121122112221212221211211211112221111212112222212221212222212112111211211111111111111111111111111", "positions_angstrom": [[6.141, 8.973, 7.543], [0.062, 3.614, 12.417], [9.391, 1.949, 9.303], [10.166, 5.298, 6.497], [0.944, 7.793, 10.136], [6.963, 2.756, 8.656], [8.341, 3.191, 9.411], [0.683, 10.246, 13.012], [1.742, 6.793, 5.725], [4.882, 8.62, 10.476], [8.683, 5.002, 7.103], [8.776, 0.617, 11.356], [10.531, 5.046, 13.179], [3.193, 7.3, 16.764], [5.403, 3.307, 6.698], [3.148, 7.397, 7.902], [1.824, 9.548, 8.226], [3.17, 6.574, 6.497], [3.683, 3.306, 8.676], [4.172, 9.455, 9.292], [4.546, 9.602, 11.73], [7.939, 3.199, 10.993], [8.908, 7.486, 10.619], [3.573, 3.143, 10.312], [4.36, 7.065, 10.502], [0.199, 6.823, 6.247], [8.494, 9.266, 6.819], [4.538, 7.1, 5.769], [6.724, 8.22, 5.248], [3.995, 1.697, 10.942], [2.242, 2.577, 13.53], [7.877, 6.436, 6.882], [0.592, 8.653, 8.813], [2.058, 3.228, 10.876], [10.077, 9.801, 9.297], [9.04, 0.42, 9.759], [10.362, 7.657, 11.344], [0.409, 6.699, 17.425], [7.638, 0.006, 9.057], [7.415, 7.444, 11.258], [10.954, 1.926, 19.578], [3.407, 5.007, 6.749], [8.854, 4.558, 8.677], [10.428, 8.974, 12.287], [5.357, 8.448, 6.186], [9.158, 5.16, 14.012], [4.016, 9.436, 6.528], [9.149, 10.226, 18.554], [8.147, 7.855, 6.037], [7.968, 3.675, 6.418], [6.979, 1.038, 6.71], [7.304, 10.127, 7.531], [4.86, 0.707, 11.879], [5.223, 5.699, 10.197], [4.47, 4.207, 13.834], [4.506, 4.257, 7.664], [0.11, 7.644, 7.649], [5.345, 5.358, 8.578], [7.521, 7.794, 12.807], [3.329, 9.028, 7.977], [9.567, 7.525, 5.269], [6.842, 2.643, 7.046], [0.134, 6.328, 12.19], [7.629, 2.15, 13.383], [2.782, 8.186, 15.501], [7.735, 1.788, 11.821], [6.671, 5.968, 10.928], [4.851, 0.825, 13.513], [6.448, 5.998, 14.746], [1.305, 2.591, 12.194], [9.252, 1.739, 16.572], [10.36, 10.535, 14.379], [10.798, 3.521, 24.756], [3.603, 9.761, 14.616], [7.305, 5.265, 21.11], [10.796, 10.211, 23.231], [5.546, 9.093, 22.943], [7.248, 7.038, 16.996], [5.61, 0.869, 20.475], [5.546, 6.371, 22.744], [5.547, 3.841, 22.934], [7.294, 3.522, 24.753], [8.783, 2.9, 20.461], [9.046, 9.096, 22.938], [3.735, 9.032, 19.276], [7.296, 4.96, 23.224], [10.798, 6.327, 24.696], [10.794, 1.078, 24.708], [5.519, 9.032, 14.861], [2.045, 9.091, 22.939], [10.734, 5.148, 21.124], [3.768, -0.087, 21.057], [2.045, 7.619, 24.328], [3.6, 7.433, 20.44], [3.411, 1.439, 17.704], [9.047, 3.846, 22.942], [5.514, 5.471, 19.153], [1.929, 7.274, 17.865], [0.669, 5.248, 16.703], [5.783, 6.831, 20.653], [5.554, 1.12, 22.747], [9.046, 6.374, 22.741], [3.793, 8.767, 24.758], [10.035, 6.264, 18.732], [3.73, 5.045, 21.16], [0.573, 7.718, 20.72], [7.424, 2.265, 16.984], [2.046, 2.372, 24.332], [9.413, 6.711, 20.647], [5.545, 7.62, 24.33], [4.882, 0.252, 18.626], [7.359, 0.088, 21.03], [10.798, 4.958, 23.224], [3.797, 6.324, 24.7], [2.05, 6.368, 22.742], [10.794, 8.768, 24.755], [3.796, 10.205, 23.23], [1.936, 6.26, 20.67], [7.295, 6.328, 24.699], [7.296, 8.769, 24.756], [9.047, 1.126, 22.747], [1.865, 0.876, 20.556], [2.048, 3.839, 22.938], [10.685, -0.064, 21.137], [3.797, 3.519, 24.755], [3.797, 4.957, 23.225], [9.045, 7.624, 24.326], [5.548, 2.374, 24.329], [3.799, 1.077, 24.699], [7.222, 3.744, 19.8], [2.042, 1.119, 22.75], [5.613, 8.781, 20.001], [2.26, 10.38, 18.798], [7.296, 10.211, 23.232], [9.129, 0.951, 20.286], [7.604, 4.149, 17.871], [5.522, 2.886, 20.441], [9.046, 2.373, 24.333], [4.372, 8.046, 17.625], [7.668, 7.515, 20.032], [7.3, 1.079, 24.707], [3.707, 5.816, 16.36], [2.09, 4.739, 19.138], [4.006, 3.988, 19.466], [4.571, 3.114, 17.661], [10.102, 10.337, 16.534], [6.707, 3.578, 15.534], [3.215, 0.579, 15.964], [6.319, 0.868, 16.083], [0.484, 3.728, 18.286], [7.104, 9.05, 18.184], [8.296, 9.574, 15.882], [0.781, 1.068, 12.018], [6.826, 10.471, 14.376], [2.214, 9.832, 13.256], [6.013, 5.444, 16.822], [1.454, 5.229, 14.009], [4.525, 4.377, 10.864], [1.738, 2.622, 17.167], [6.533, 4.28, 13.673], [10.213, 7.835, 16.515], [7.155, 1.635, 18.879], [6.353, 1.057, 11.407], [3.111, 2.23, 19.726], [8.494, 7.254, 14.843], [2.745, 3.994, 14.931], [6.489, 8.491, 10.421]]}, "run_times": ["melt and quench of 2 cells with the learned potential PET-MAD, 64 runs (167 atoms): 2,121 to 5,614 s each on 4 vCPUs (AMD EPYC, Intel Xeon).", "r²SCAN relaxation, 128 runs (167 atoms): 525 to 2,650 s each on 16 vCPUs (AMD EPYC, Intel Xeon).", "HSE06 single point, 4 runs (167 atoms): 605 to 1,013 s each on 16 vCPUs (AMD EPYC)."]}